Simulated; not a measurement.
{"formula": "La3Al2Si2", "space_group": "C2/m", "property": "orbital make-up of the electronic states", "method": {"name": "r²SCAN, with Löwdin's projections of the states", "program": "our DFT code", "known_error": "In our tests on 61 crystals, our DFT code and VASP agreed within 0.05 eV on a centre and 1 point on a share nine times in ten, but another choice of orbitals often changes a share by 10 to 60% of itself, and typically moves a centre by 0.1 eV, or by 0.3 for an early metal's d and 0.7 for a metal's p."}, "notes": ["Our DFT code projects the states on free atoms' orbitals, made orthogonal by Löwdin's method, and our own script averages over energy, so counts and shares are approximate.", "A shell's centre is the mean energy of the middle 80% of its filled states, over all its element's atoms, and its marks are the means around their 10% and 90% points. Its count includes its share of the bonds, so a formally empty shell has one too.", "Energies are from the Fermi level, and states are counted down to −12 eV, or −17 for La 5d, Al 3p and Si 3p. A shell may have gaps between its marks, so its centre is a mean and needn't be a level. Weight in a distant band can pull a mark far out, and the centre too.", "Densities of states are of both spins, and are converged to about 5%, except beside narrow peaks and in dips. Those at the Fermi level are averaged over about 0.1 eV, so beside a steep edge they take in its tail.", "The rest of the states lies in shells that aren't named, such as most elements' outer s, or in no orbital, as between the atoms. Most metals' empty p shells aren't projected on, so their neighbours' counts and shares take in part of that weight.", "The d shell of La is wide enough to take in part of the neighbours' states, so its weight in the filled states and at the Fermi level can be too high.", "The f shell of La is empty in the free atom, so its count is mixed in from other states, and its weight in the filled states and at the Fermi level depends much on the projection."], "caution": "The crystal's structure or ground state is in some doubt; see the notes after the results.", "structure": {"cell": {"a": 11.334, "b": 4.575, "c": 7.241, "beta": 110.1}, "sites": [["La", "2a", 0, 0, 0], ["La", "4i", 0.1757, 0, 0.5978], ["Al", "4i", 0.2959, 0, 0.0843], ["Si", "4i", 0.4873, 0, 0.6649]], "relaxed_in": "r²SCAN", "starting_structure": "a calculated one from the Alexandria database"}, "values": {"filled_shells": {"La 5d": {"electrons_per_atom": 2.2, "centre_eV": -1.99, "lower_mark_eV": -6.1, "upper_mark_eV": -0.4}, "La 4f": {"electrons_per_atom": 0.1, "centre_eV": -1.54, "lower_mark_eV": -4.4, "upper_mark_eV": -0.3}, "Al 3p": {"electrons_per_atom": 2.1, "centre_eV": -2.43, "lower_mark_eV": -6.4, "upper_mark_eV": -0.6}, "Si 3p": {"electrons_per_atom": 2.8, "centre_eV": -2.53, "lower_mark_eV": -5.4, "upper_mark_eV": -1.1}}, "states_at_the_fermi_level_per_eV_per_atom": 0.51, "mean_states_per_eV_per_atom_in_ranges_from_the_fermi_level": {"−1.5 to 0 eV": 0.58, "−0.3 to 0 eV": 0.42, "0 to 0.3 eV": 0.56, "0 to 1.5 eV": 0.74}, "shares_at_the_fermi_level_percent": {"La 5d": 63, "Al 3p": 12, "Si 3p": 10, "La 4f": 6, "the rest": 10}, "states_at_the_fermi_level_per_eV_per_atom_of_its_element": {"La 5d": 0.75, "La 4f": 0.066, "Al 3p": 0.21, "Si 3p": 0.18}}, "ground_state": {"method": "r²SCAN", "program": "our DFT code", "energy_above_hull_meV_per_atom": 62, "magnetic_order": "none"}, "notes_on_the_results": {"notes": ["Within 1.5 eV of the Fermi level the density of states, per eV and atom and averaged over about 0.1 eV, is highest (1.49) at the upper end of that range. Within 1.5 eV of the Fermi level it is lowest (0.39) at −0.15 eV.", "The remaining notes are on the crystal's structure and ground state.", "The crystal lies 62 meV per atom above another structure of this formula, one built by analogy with a form of Ba₃Al₂Si₂, in space group Immm."]}, "run_times": {"this_property": ["Our DFT code, r²SCAN single point with density of states (7 atoms, 405 k-points, 2,560-point k-mesh for the density of states): 17 s on 16 vCPUs (AMD EPYC)."]}}